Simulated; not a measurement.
{"formula": "Rb2NaScBr6", "space_group": "I4/m", "property": "relaxed structure and formation energy", "method": {"name": "r²SCAN+rVV10", "program": "dft"}, "notes": ["A learned potential took the relaxation's first steps, and DFT finished it. No distortion of lower symmetry was looked for, except any that an order of spins or orbitals brings, so the crystal may be unstable against one.", "The hull is built from a list of measured and predicted phases of these elements, in the same method. Most of those were relaxed by a learned potential and then loosely by DFT, which in a few left the potential's cell as it was.", "In our tests the cohesive energies of 22 transition metals missed by 0.4 eV per atom on average, and a compound carries its elements' errors in proportion.", "A label such as Br1 counts that element's sites, in the structure's order.", "The formation energy is relative to bcc Rb, bcc Na, hcp Sc (ferromagnetic in r²SCAN+rVV10, unlike the real metal; the moments lower that metal by about 40 meV per Sc atom) and solid Br₂.", "The gap of a halide in r²SCAN+rVV10 is typically 25 to 35% too narrow, by our tests."], "values": {"formation_energy_eV_per_atom": -1.978, "energy_above_hull_meV_per_atom": 0, "cohesive_energy_eV_per_atom": 3.57, "band_gap_eV": 3.65, "gap_is_direct": true, "least_direct_gap_eV": 3.65, "density_g_per_cm3": 3.75, "volume_Å3_per_atom": 31.83, "magnetic_order": "none", "dimensions_of_bonding": 3, "is_polar": false, "nearest_neighbours_Å": {"Sc–Br": 2.63, "Na–Br": 2.84, "Rb–Br": 3.48}, "neighbours": {"Rb": "12 Br (4 at 3.48, 4 at 3.78 and 4 at 4.29 Å) [distorted RbBr₁₂ cuboctahedron]", "Na": "6 Br (4 at 2.84 and 2 at 2.91 Å) [NaBr₆ octahedron]", "Sc": "6 Br (4 at 2.63 and 2 at 2.66 Å) [ScBr₆ octahedron]", "Br1": "1 Sc at 2.66 Å, 1 Na at 2.91 Å and 4 Rb at 3.78 Å", "Br2": "1 Sc at 2.63 Å, 1 Na at 2.84 Å and 4 Rb (2 at 3.48 and 2 at 4.29 Å)"}, "lowest_mixture_of_other_formulas": [{"formula": "Rb3Sc2Br9", "space_group": "P6_3/mmc", "share_of_atoms": 0.467, "formation_energy_eV_per_atom": -2.017, "structure_is_from": "the Materials Project"}, {"formula": "Rb3ScBr6", "space_group": "Pnma", "share_of_atoms": 0.333, "formation_energy_eV_per_atom": -2.027, "structure_is_by_analogy": true}, {"formula": "NaBr", "space_group": "Fm-3m", "share_of_atoms": 0.2, "formation_energy_eV_per_atom": -1.8, "structure_is_from": "the Materials Project"}], "energy_above_that_mixture_meV_per_atom": -1}, "structure": {"cell": {"a": 7.558, "c": 11.143}, "sites": [["Rb", "4d", 0, 0.5, 0.25], ["Na", "2a", 0, 0, 0], ["Sc", "2b", 0, 0, 0.5], ["Br", "4e", 0, 0, 0.2615], ["Br", "8h", 0.2049, 0.3146, 0]], "relaxed_in": "r²SCAN+rVV10", "before_relaxation": {"source": "a calculated one from the Open Quantum Materials Database", "space_group": "I4/m", "cell": {"a": 7.726, "c": 11.242}, "sites": [["Rb", "4d", 0, 0.5, 0.25], ["Na", "2a", 0, 0, 0], ["Sc", "2b", 0, 0, 0.5], ["Br", "4e", 0, 0, 0.2623], ["Br", "8h", 0.2107, 0.3141, 0]]}}, "notes_on_the_results": {"notes": ["Through its 6 Br, Na shares corners with 6 Sc. Through its 6 Br, Sc shares corners with 6 Na. That count leaves out Rb.", "Another structure of this formula, one from OQMD in space group P2_1/c, lies 2 meV per atom below the crystal, which counts as a tie, and has nearly the same volume.", "No moments survive from a start with parallel spins.", "The band gap is direct, at the zone-boundary point k = (0.5, 0.5, 0). The valence bands are as high at a point near k = (0.27, 0.27, 0), to within 0.01 eV. Here k is in the reciprocal axes of the conventional cell."], "on_the_method": {"known_error": "On compounds with a large volume per atom in our tests, it missed measured formation enthalpies by 0.06 eV per atom and volumes by 1.7% on average. Its competing phases and elements may have used any of our builds. Put on one zero, their energies agreed within 0.13 meV per atom in nine of ten, but about one magnetic run in fifty ended in another state."}}, "run_times": {"relaxation_and_ground_state": ["The learned potential PET-MAD, first guess at the structure, which DFT may not use (10 atoms): 16 s on 4 vCPUs (AMD EPYC).", "r²SCAN+rVV10 single point, 2 runs (10 atoms): 10 s (5×5×5 k-mesh) and 13 s (3×3×3 k-mesh, spin-polarised) on 4 vCPUs (Intel Xeon).", "r²SCAN+rVV10 relaxation (10 atoms, 3×3×3 k-mesh, 4 steps): 12 s on 4 vCPUs (Intel Xeon).", "r²SCAN+rVV10 single point with band energies (10 atoms, 3×3×3 k-mesh, bands at 53 k-points): 4 s on 16 vCPUs (AMD EPYC).", "r²SCAN+rVV10 single point with band energies (10 atoms, 3×3×3 k-mesh, bands at 33 k-points): 10 s on 4 vCPUs (Intel Xeon).", "Together these used 5.1 vCPU-minutes."]}}